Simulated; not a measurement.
{"formula": "Hf3GeO8", "space_group": "I-42m", "property": "point defect", "of": {"defect": "interstitial O"}, "method": {"name": "r²SCAN supercell at one k-point, searched from several starting structures in PBEsol, relaxed in VASP, given its energies by single points in our DFT code, corrected for its size, and set against HSE06's band edges", "program": "VASP 6.6.1 for the supercells' structures, with our DFT code for their energies, our DFT code for the band edges and the permittivity, and pydefect 0.10.1 for the correction", "known_error": "This sort of defect wasn't checked systematically, but donors' levels deeper than 0.1 eV were 0.4 eV from measured ones on average, and anion vacancies' 0.6 eV; formation energies were 0.5 eV off for Schottky and Frenkel pairs, nearly all in halides, and a like calculation of neutral oxygen vacancies was 0.8 eV off. All those tests but the oxygen vacancies' had VASP's energies for the supercells, and not our DFT code's. The cells weren't relaxed again in our DFT code, which would usually change the energies only slightly. A capture's relaxation and emission peak are more sensitive to that."}, "notes": ["Charges from +2 to −2 were calculated, in a supercell of 60 atoms whose images lie 9.5 Å apart. There, at one mean-value k-point, away from Γ, VASP relaxed 16 defect structures with PBEsol, and then, with r²SCAN, the best at each charge that the defect held. A relaxation stops, often at its first step in the second functional, once it is predicted to gain under 4 meV more in the first or 8 meV in the second, and that gain is counted. One that runs out of steps may have up to 50 meV left. The size correction (after Kumagai and Oba) uses a static permittivity of 15 to 26 by axis.", "The remaining notes are on the crystal's structure and ground state.", "The gap in r²SCAN is typically 20 to 30% too narrow, by our tests."], "caution": "Some of these results are doubtful; see the notes after them.", "structure": {"cell": {"a": 4.984, "c": 10.442}, "sites": [["Hf", "2a", 0, 0, 0], ["Hf", "4d", 0, 0.5, 0.25], ["Ge", "2b", 0, 0, 0.5], ["O", "8i", 0.1966, 0.1966, 0.1599], ["O", "8i", 0.2148, 0.2148, 0.4113]], "relaxed_in": "r²SCAN", "starting_structure": "a calculated one from the Materials Project"}, "values": {"host_band_gap_eV": 6.38, "stable_charges": [2, 1, 0, -2], "transition_levels": [{"charges": "+2/+1", "above_valence_band_eV": 0.58, "below_conduction_band_eV": 5.8}, {"charges": "+1/0", "above_valence_band_eV": 1.01, "below_conduction_band_eV": 5.37}, {"charges": "0/-2", "above_valence_band_eV": 2.56, "below_conduction_band_eV": 3.82}], "formation_energy_with_fermi_level_at_valence_band_top_eV": {"+2": 1.77, "+1": 2.35, "0": 3.36, "-1": 6.21, "-2": 8.49}, "formation_energy_with_fermi_level_in_mid_gap_eV": 2.1, "growth_for_these_energies": {"favours_the_defect": "most", "chemical_potentials_from_elements_at_0_K_eV": {"O": -1.1}, "in_equilibrium_with": ["the phases into which the crystal would decompose, in its place", "O₂ gas at 1000 K and 1 bar"]}, "opposite_growth": {"chemical_potentials_from_elements_at_0_K_eV": {"O": -2.78}, "in_equilibrium_with": ["the phases into which the crystal would decompose, in its place", "elemental Ge", "solid HfO₂ from the Materials Project"], "adds_to_formation_energy_eV": 1.68}, "unpaired_electrons": {"+2": 0, "+1": 1, "0": 0, "-2": 0}, "capture_of_a_carrier": {"charge_before": 0, "captures": "electron", "zero_phonon_line_eV": 3.54, "relaxation_energy_eV": null, "mean_phonon_energy_meV": null, "huang_rhys_factor": null, "classical_barrier_to_nonradiative_capture_eV": null, "emission_peak_if_radiative_eV": null, "emission_width_at_300_K_eV": null}}, "ground_state": {"method": "r²SCAN", "program": "our DFT code", "energy_above_hull_meV_per_atom": 12, "magnetic_order": "none"}, "notes_on_the_results": {"notes": ["Aligned by the mean electrostatic potential, HSE06's valence-band top lies 0.73 eV below r²SCAN's, and its conduction-band bottom 0.47 eV above r²SCAN's, whose gap is 5.18 eV with the supercell's settings. These values leave out spin–orbit coupling, which narrows the ground state's gap by 0.04 eV. Unless it is said below, a deep level stays put while those edges move, so its depth changes by that edge's shift.", "The formation energies and levels are from single points in our DFT code with r²SCAN, at the same k-point, on the structures that VASP relaxed: the perfect cell's and the defect's at charges of +2, +1, 0, −1 and −2. The elements' energies are our DFT code's too, as the chemical potentials are. The structures, the spins, the orbitals that decide which states count and the relaxation that follows a capture are VASP's. So are r²SCAN's own gap and band edges above, and the energy by which the perfect crystal traps a carrier, which therefore compares only roughly with the energies here.", "The level (0/−2) takes more than one electron at once (negative U), and there the charge −1 lies 0.28 eV higher.", "At a charge of −2, it has 1 Ge at 1.89 Å, 3 Hf at 2.14 to 2.71 Å and 1 O at 2.27 Å, and one O atom has moved 1.1 Å away from it. At a charge of 0, it has 1 O at 1.45 Å, and one O atom has moved 0.9 Å away from it. At a charge of +1, with one unpaired electron and 62% of the atoms' spin on two O, it has 1 O at 1.36 Å. At a charge of +2, it has 2 O at 1.40 to 1.53 Å.", "These energies put the crystal 12 meV per atom above its competing phases of other formulas, which is within the functional's error, so it is taken as level with them, which narrows the chemical potentials' range or fixes them. From its element at 0 K, whatever else that would form, it costs 1.10 eV less.", "At a charge of 0 the defect can capture an electron from the conduction-band bottom, which frees 3.54 eV. The energy that the atoms then give to phonons is uncertain, since before they move the captured carrier may lie partly in a band, so it isn't given, and nor is what follows from it. Any error in HSE06's gap passes into these energies. This capture is at the level (0/−1), 2.84 eV above the valence-band top and 3.54 eV below the conduction-band bottom. That isn't among the levels above, since the state at a charge of −1 misses being stable by 0.28 eV where it comes nearest. In that state, with one unpaired electron and 85% of the atoms' spin on two O, it has 1 Ge at 1.92 Å, 2 O at 1.99 to 2.34 Å and 2 Hf at 2.15 to 2.18 Å, and one O atom has moved 1.0 Å away from it. The electron is taken from its band's edge, though by this method it first traps itself in this crystal, by 0.90 eV, which would lower the zero-phonon line by as much.", "O₂ is taken as no richer than at 1000 K and 1 bar, and all else is at 0 K. With the Fermi level less than 2.14 eV below the conduction-band bottom its energy is below zero, so it would form until it had pushed the Fermi level back.", "The level (+2/+1) lies inside r²SCAN's own valence band, and would leave the gap if it moved with that edge to HSE06's. By this method, the last hole at a charge of +2 is bound hardly more deeply, if at all, than one that traps itself in the perfect crystal, which gains 0.49 eV with its self-interaction avoided. So it may belong or pass to the host, and that charge may not be stable. Each charge's spin was chosen in PBEsol, at a k-point that splits degenerate levels, so a higher one may be the true one. Only its likeliest places were calculated, so a lower one may have been missed. Only the nearest neighbours are listed, so longer bonds may be left out. HSE06 often makes so wide a gap too narrow, by a few tenths of an eV or, in the widest, by over 2 eV, so levels may lie further from one edge or both than is given, and one just inside the true gap may be missed. The edges' error also passes into the formation energies of charged states, and of those with a shallow or localised carrier."]}, "run_times": {"this_property": ["Our DFT code, HSE06 single point with band energies (12 atoms, 75 k-points, bands at 6 k-points): 70 s on 16 vCPUs (AMD EPYC).", "Our DFT code, r²SCAN single point with band energies (12 atoms, 147 k-points, bands at 4 k-points): 12 s on 4 vCPUs (Intel Xeon Platinum 8259CL).", "Our DFT code, r²SCAN DFPT Γ-point phonons, permittivity and Born charges with their ground state (12 atoms, 75 k-points, further k-points of its own for the field's response): 65 s on 4 vCPUs (Intel Xeon 6975P-C).", "pydefect, finite-size charge corrections, 17 runs: 2 to 6 s each on 4 vCPUs, summing to 51 s.", "Our DFT code, r²SCAN single point, 6 runs (1 k-point): from 19 s (61 atoms, charged cell) to 47 s (61 atoms, spin-polarised, charged cell) on 4 vCPUs (Intel Xeon), summing to 3.0 min.", "Its runs, timed or not, include those on the perfect crystal, and any on an element, but not those behind its hull of competing phases."]}}